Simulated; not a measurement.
{"material": "amorphous SiO₂/largely crystalline HfO₂ with an oxide layer of 50% Nb and 50% Sc, at 10.9×10¹⁴ cations/cm²", "family": "thinner and thicker dipole layers between amorphous silica and largely crystalline hafnia", "design": {"dopant": "Nb", "codopant": "Sc", "share": 50, "cations": 12}, "added_cations_1e14_per_cm2": {"Nb": 5.44, "Sc": 5.44}, "method": "Learned potentials made this structure. NEP89 quenched the two films, and PET-MAD relaxed them, and then, with every mass set to 25 u, melted the middle of the stack at 5000 K, held it at 3200 K for 4.5 ps, cooled it to 1400 K in 9 ps and then to 100 K, and relaxed it. r²SCAN at 500 eV (PAW, Γ point, dipole correction) then relaxed it for up to 12 steps, towards 0.12 eV/Å. Atoms tagged 0 stayed where the potentials put them, and those tagged 2 moved as one body. The undoped stacks' and crystalline oxides' values were calculated beforehand in the DFT code, with the same PAW files. A threshold shift is the vacuum step of a blank, which is the same stack with a layer of HfO₂, less this stack's. The blank's layer has as many cations as this one. What HSE06 adds to the blank is taken from a blank with eight. No cell was tested for whether bonds still join the silica to the hafnia.", "check_against_measurements": "At this dose the method failed its check. With La, Al and Y, mean shifts from the blank were 0.37 V off, where predicting no shift gives 0.29, though the three came out in the measured order. From the stack with no layer, which wasn't the check's zero, they were 0.20 V off. The measured values were interpolated or scaled from other doses, and the other elements and quantities are unchecked at this one. No measured shift was compared for Nb. Measured with Sc alone, in other stacks: −0.05 V for a whole film of its oxide, with fixed charge taken out (Adachi et al., ECS Transactions 11(4), 157, 2007).", "limits": "There is no silicon channel, gate metal or fixed charge, and the layer was put at the interface by hand. The potentials have no explicit long-range electrostatics. PET-MAD's energies favour large dipoles more than r²SCAN's do, so it probably exaggerates differences between layers. The slab's free faces can set its gap. The melt's height is fixed by an assumed volume for each oxide, which the added thickness mostly repeats.", "note": "This is one small glass. Its step scatters from glass to glass by 0.6 to 1.2 V, depending on the layer, so only the mean of many is a prediction. A state's shares are as the DFT code divides it among the atoms, and another division would give other shares.", "zero_of_the_shifts": "The blank only adds HfO₂ to HfO₂, which should shift nothing, yet its vacuum step lies 0.41 ± 0.05 V from that of the stack with no layer, for an unknown cause. So the zero of these shifts is unsure by about that much, and those from the blank were mostly more negative than the measured ones. This layer's mean shift is negative from the blank and positive from the stack with no layer, so the calculation doesn't show which way it moves a threshold.", "threshold_shift_of_all_cells_V": {"mean": -0.199, "standard_error": 0.065, "cells": 128, "mean_from_the_stack_with_no_layer": 0.211}, "r2SCAN": {"vacuum_step_hafnia_less_silica_eV": -1.932, "slab_gap_eV": 3.634, "highest_filled_state_shares": {"O": 0.94, "Si": 0.03, "Hf": 0.0, "Sc": 0.02, "Nb": 0.01}, "lowest_empty_state_shares": {"O": 0.31, "Si": 0.0, "Hf": 0.05, "Sc": 0.05, "Nb": 0.59}, "threshold_shift_V": 0.848, "largest_force_left_eV_per_angstrom": 0.557, "dopants": {"Nb": {"effective_coordination_number": 4.34, "oxygen_bond_angstrom": 1.894, "share_of_its_oxygens_on_Si": 0.21, "share_of_its_oxygens_on_Hf": 0.38}, "Sc": {"effective_coordination_number": 4.8, "oxygen_bond_angstrom": 2.063, "share_of_its_oxygens_on_Si": 0.19, "share_of_its_oxygens_on_Hf": 0.48}}, "Si_O_Si_bridges": 43, "oxygens_on_one_Si": 10, "O_O_bonds": 0}, "structure_from_the_learned_potentials": {"cell_angstrom": [10.5, 10.5, 31.0], "elements": "O O O Si O O Si O O Si Si Si O O Si Si O Si O Si O Si Si Si O O Si O Si O O O Si Si O O Si O O Si O O Si O O O O O O O O O O Si O Si Si O O Si O O O O O O O O Si O O O O O O O Hf Hf Hf Hf Hf Hf O Hf O Hf O O O O Hf O Hf O O O Hf O O Hf O O O O O O Hf Hf O O O O Hf Hf O O O O O O O O O O Hf O O O O O Hf Hf Hf Hf O Hf O Hf O O O O O Hf Sc O O O O Nb O O Nb Sc Nb O O O O O O Nb O Sc O Nb O O O Sc O O O O Nb O Sc O Sc O", "tags": "100100001000001110111101111100100010100001000010111100110001100001110101211222212111111212221122221122111111212121212111212221212211222212121221111111111111111111111111111111111111", "positions_angstrom": [[2.631, 1.963, 12.44], [1.394, 6.51, 7.708], [8.62, 4.161, 5.451], [0.666, 6.629, 11.28], [8.257, 10.079, 8.99], [5.277, 7.773, 5.922], [3.845, 8.242, 6.49], [9.301, 0.424, 6.889], [5.405, 8.119, 10.53], [4.896, 7.31, 9.201], [1.675, 0.043, 9.076], [8.517, 4.153, 8.579], [9.757, 8.275, 7.622], [2.667, 0.768, 8.039], [8.31, 9.812, 10.616], [6.32, 1.598, 11.369], [6.383, 2.963, 12.24], [6.628, 7.547, 6.776], [4.153, 6.052, 9.875], [3.423, 1.311, 11.198], [3.854, 2.329, 10.02], [8.713, 4.805, 14.512], [4.367, 3.67, 6.493], [6.511, 7.568, 11.638], [9.85, 9.927, 11.174], [10.059, 5.704, 11.955], [9.308, 4.3, 11.659], [0.852, 7.963, 12.186], [2.022, 5.938, 6.326], [6.277, 7.185, 8.343], [7.863, 8.293, 11.034], [3.202, 4.806, 6.359], [3.911, 0.792, 7.029], [8.727, 9.536, 7.54], [6.476, 2.259, 9.872], [3.847, 7.892, 8.094], [0.006, 9.293, 12.521], [3.892, 2.138, 6.071], [4.679, 3.568, 8.083], [0.535, 7.675, 8.429], [0.061, 2.708, 6.62], [10.235, 2.999, 11.917], [7.195, 4.681, 6.121], [7.486, 8.92, 6.709], [1.434, 8.998, 8.672], [0.747, 5.16, 5.609], [9.286, 8.988, 13.575], [3.81, 9.864, 6.248], [0.087, 7.077, 9.842], [7.494, 0.48, 11.43], [6.499, 5.893, 11.742], [1.951, 3.454, 17.001], [7.202, 4.192, 7.659], [10.064, 4.243, 6.27], [8.34, 4.349, 13.009], [3.577, 5.867, 11.406], [5.148, 2.332, 9.011], [7.341, 6.294, 6.06], [0.371, 0.977, 8.875], [5.865, 4.519, 12.47], [2.405, 0.181, 10.536], [2.702, 7.331, 5.736], [9.688, 4.899, 7.722], [8.979, 2.593, 8.695], [5.714, 4.137, 5.643], [1.982, 5.713, 11.188], [4.311, 4.526, 11.968], [8.551, 4.517, 10.193], [9.943, 1.676, 7.744], [3.779, 7.041, 12.494], [5.21, 1.019, 8.025], [4.921, 0.789, 11.666], [9.919, 0.984, 25.549], [6.674, 0.48, 17.915], [10.07, 2.087, 21.217], [1.17, 3.377, 23.533], [2.922, 4.794, 24.015], [1.17, 2.132, 25.121], [8.175, 7.376, 25.124], [9.958, 5.882, 20.23], [6.422, 4.795, 24.014], [8.179, 3.168, 21.351], [2.059, 1.746, 18.829], [8.2, 8.407, 21.446], [6.393, 9.763, 21.886], [6.385, 0.471, 20.154], [6.484, 7.247, 21.588], [8.181, 8.626, 23.542], [4.95, 8.883, 17.45], [1.171, 5.905, 23.734], [9.922, 10.04, 24.027], [1.173, 8.626, 23.541], [1.191, 3.297, 21.459], [1.192, 9.98, 19.995], [9.926, 8.673, 25.504], [2.921, 8.674, 25.497], [8.171, 2.129, 25.119], [2.919, 3.427, 25.49], [8.109, 9.798, 20.003], [6.627, 5.907, 20.003], [9.92, 3.425, 25.495], [4.67, 0.656, 23.73], [9.913, 9.762, 21.888], [8.295, 7.056, 19.821], [4.716, 6.904, 19.865], [2.874, 7.283, 21.541], [4.702, 8.317, 21.442], [2.826, 5.93, 20.013], [4.673, 5.909, 23.726], [1.04, 7.187, 19.748], [6.419, 3.426, 25.485], [2.95, 4.572, 21.86], [2.919, 10.043, 24.023], [7.976, 2.007, 17.741], [2.926, 6.232, 25.543], [8.059, 1.856, 19.687], [8.173, 0.652, 23.735], [1.144, 4.587, 19.909], [4.375, 3.945, 16.388], [2.807, 2.014, 21.495], [2.921, 0.986, 25.546], [6.328, 4.524, 21.643], [1.169, 0.654, 23.736], [4.668, 3.382, 23.531], [6.42, 10.043, 24.023], [6.112, 1.64, 15.388], [6.423, 6.232, 25.542], [4.659, 9.746, 19.991], [8.177, 3.377, 23.533], [8.174, 5.905, 23.731], [3.006, 0.466, 20.215], [4.638, 3.202, 21.321], [4.669, 2.132, 25.115], [4.674, 7.378, 25.121], [9.922, 6.23, 25.547], [9.922, 4.792, 24.019], [6.468, 3.215, 17.616], [1.173, 7.377, 25.125], [9.924, 4.556, 21.889], [6.424, 8.674, 25.495], [2.926, 9.773, 21.908], [4.672, 8.631, 23.539], [6.418, 0.986, 25.543], [1.145, 8.48, 21.414], [2.119, 9.956, 15.05], [10.326, 4.468, 14.832], [8.288, 4.545, 19.891], [0.158, 5.948, 17.472], [4.173, 9.806, 14.912], [0.383, 4.333, 16.67], [4.675, 1.769, 19.743], [4.791, 6.809, 15.651], [5.36, 10.476, 16.378], [3.863, 2.923, 18.046], [5.978, 3.489, 15.661], [0.96, 10.37, 13.272], [5.85, 4.612, 14.1], [1.909, 8.075, 15.395], [4.16, 4.294, 19.608], [1.048, 1.432, 15.385], [6.328, 8.098, 13.154], [8.437, 8.264, 15.083], [9.836, 0.654, 17.992], [9.808, 0.388, 20.134], [2.914, 6.619, 17.965], [4.739, 7.026, 17.448], [7.018, 9.311, 15.641], [4.082, 1.081, 17.073], [6.427, 2.0, 21.556], [0.878, 1.962, 13.163], [9.954, 7.235, 21.726], [8.379, 6.368, 14.797], [6.252, 6.084, 18.003], [9.716, 8.387, 16.354], [0.977, 1.24, 17.296], [7.959, 3.889, 15.622], [4.572, 7.917, 14.02], [1.652, 10.006, 17.11], [1.132, 7.831, 17.126], [9.837, 3.035, 17.449]]}, "structure_after_r2SCAN": {"cell_angstrom": [10.5, 10.5, 31.0], "elements": "O O O Si O O Si O O Si Si Si O O Si Si O Si O Si O Si Si Si O O Si O Si O O O Si Si O O Si O O Si O O Si O O O O O O O O O O Si O Si Si O O Si O O O O O O O O Si O O O O O O O Hf Hf Hf Hf Hf Hf O Hf O Hf O O O O Hf O Hf O O O Hf O O Hf O O O O O O Hf Hf O O O O Hf Hf O O O O O O O O O O Hf O O O O O Hf Hf Hf Hf O Hf O Hf O O O O O Hf Sc O O O O Nb O O Nb Sc Nb O O O O O O Nb O Sc O Nb O O O Sc O O O O Nb O Sc O Sc O", "tags": "100100001000001110111101111100100010100001000010111100110001100001110101211222212111111212221122221122111111212121212111212221212211222212121221111111111111111111111111111111111111", "positions_angstrom": [[2.531, 1.998, 12.382], [1.394, 6.51, 7.708], [8.62, 4.161, 5.451], [0.596, 6.673, 11.295], [8.257, 10.079, 8.99], [5.277, 7.773, 5.922], [3.845, 8.242, 6.49], [9.301, 0.424, 6.889], [5.405, 8.154, 10.491], [4.896, 7.31, 9.201], [1.675, 0.043, 9.076], [8.517, 4.153, 8.579], [9.757, 8.275, 7.622], [2.667, 0.768, 8.039], [8.289, 9.814, 10.589], [6.254, 1.567, 11.389], [6.262, 2.954, 12.276], [6.628, 7.547, 6.776], [4.1, 6.062, 9.806], [3.375, 1.312, 11.196], [3.851, 2.3, 10.012], [8.301, 4.793, 14.548], [4.367, 3.67, 6.493], [6.571, 7.505, 11.455], [9.799, 9.964, 11.174], [9.978, 5.765, 11.98], [9.212, 4.384, 11.66], [0.782, 8.014, 12.186], [2.022, 5.938, 6.326], [6.277, 7.185, 8.343], [7.901, 8.248, 10.882], [3.202, 4.806, 6.359], [3.911, 0.792, 7.029], [8.727, 9.536, 7.54], [6.454, 2.26, 9.912], [3.847, 7.892, 8.094], [-0.147, 9.29, 12.543], [3.892, 2.138, 6.071], [4.679, 3.568, 8.083], [0.535, 7.675, 8.429], [0.061, 2.708, 6.62], [10.107, 3.062, 11.868], [7.195, 4.681, 6.121], [7.486, 8.92, 6.709], [1.434, 8.998, 8.672], [0.747, 5.16, 5.609], [9.071, 8.882, 13.463], [3.81, 9.864, 6.248], [0.058, 7.087, 9.837], [7.403, 0.419, 11.437], [6.495, 5.846, 11.467], [1.642, 4.389, 16.898], [7.202, 4.192, 7.659], [10.064, 4.243, 6.27], [8.2, 4.404, 12.973], [3.506, 5.878, 11.317], [5.148, 2.332, 9.011], [7.341, 6.294, 6.06], [0.371, 0.977, 8.875], [5.812, 4.566, 12.275], [2.391, 0.159, 10.542], [2.702, 7.331, 5.736], [9.688, 4.899, 7.722], [8.979, 2.593, 8.695], [5.714, 4.137, 5.643], [1.905, 5.742, 11.192], [4.257, 4.516, 11.803], [8.504, 4.557, 10.175], [9.943, 1.676, 7.744], [3.804, 7.077, 12.332], [5.21, 1.019, 8.025], [4.856, 0.773, 11.709], [9.026, 1.499, 25.026], [5.938, 0.829, 17.479], [9.182, 2.574, 20.751], [0.277, 3.892, 23.01], [2.03, 5.309, 23.491], [0.277, 2.646, 24.598], [7.283, 7.891, 24.601], [9.057, 6.407, 19.617], [5.529, 5.31, 23.49], [7.322, 3.654, 20.826], [1.357, 2.109, 18.149], [7.309, 8.867, 20.947], [5.499, 10.268, 21.375], [5.532, 0.934, 19.626], [5.588, 7.737, 21.135], [7.288, 9.14, 23.018], [4.222, 9.058, 17.073], [0.279, 6.42, 23.211], [9.03, 10.555, 23.504], [0.28, 9.141, 23.018], [0.287, 3.79, 20.943], [0.272, 10.564, 19.509], [9.033, 9.188, 24.98], [2.028, 9.189, 24.974], [7.278, 2.644, 24.596], [2.026, 3.942, 24.966], [7.23, 10.253, 19.525], [5.724, 6.344, 19.57], [9.027, 3.94, 24.971], [3.778, 1.171, 23.207], [9.014, 10.274, 21.39], [7.357, 7.527, 19.322], [3.833, 7.351, 19.414], [1.998, 7.785, 21.092], [3.816, 8.806, 20.942], [1.995, 6.369, 19.599], [3.78, 6.424, 23.203], [0.253, 7.706, 19.274], [5.526, 3.941, 24.962], [2.039, 5.061, 21.334], [2.026, 10.558, 23.5], [7.319, 2.374, 17.166], [2.033, 6.747, 25.019], [7.226, 2.341, 19.156], [7.28, 1.167, 23.212], [0.277, 4.991, 19.306], [3.53, 3.497, 15.262], [1.919, 2.519, 20.895], [2.028, 1.501, 25.022], [5.455, 5.006, 21.188], [0.276, 1.169, 23.213], [3.776, 3.897, 23.007], [5.528, 10.558, 23.499], [5.732, 1.552, 14.921], [5.53, 6.747, 25.018], [3.789, 10.203, 19.465], [7.284, 3.892, 23.01], [7.281, 6.42, 23.207], [2.16, 0.935, 19.67], [3.775, 3.655, 20.78], [3.777, 2.647, 24.592], [3.781, 7.893, 24.597], [9.029, 6.745, 25.023], [9.03, 5.307, 23.495], [5.457, 3.412, 16.996], [0.28, 7.892, 24.602], [9.071, 5.077, 21.339], [5.531, 9.189, 24.971], [2.047, 10.288, 21.383], [3.779, 9.146, 23.015], [5.526, 1.5, 25.02], [0.269, 9.0, 20.9], [1.816, 10.08, 15.025], [9.863, 4.706, 15.076], [7.396, 5.012, 19.373], [-0.923, 6.351, 17.473], [3.753, 9.853, 14.459], [-0.121, 4.736, 16.917], [3.841, 2.199, 19.195], [4.01, 6.888, 15.245], [4.821, 10.603, 15.969], [3.273, 3.216, 17.384], [5.306, 3.41, 15.052], [0.726, 10.441, 13.289], [5.737, 4.88, 13.874], [1.282, 8.292, 15.306], [3.406, 4.726, 19.113], [0.526, 1.765, 15.205], [6.434, 7.969, 12.991], [7.844, 8.238, 14.79], [8.79, 0.878, 17.394], [8.87, 0.88, 19.668], [2.028, 6.906, 17.571], [3.854, 7.249, 17.003], [6.253, 9.144, 15.264], [3.346, 1.089, 16.462], [5.566, 2.495, 21.01], [0.742, 2.011, 13.045], [9.085, 7.76, 21.142], [7.844, 6.326, 14.837], [5.319, 6.266, 17.598], [8.926, 8.592, 16.177], [0.096, 1.343, 16.938], [7.515, 3.638, 15.442], [4.568, 8.098, 13.779], [0.833, 10.15, 16.935], [0.282, 8.116, 16.939], [9.396, 3.223, 17.42]]}, "run_times": ["melt and quench of 2 cells with the learned potential PET-MAD, 64 runs (180 atoms): 2,268 to 5,567 s each on 4 vCPUs (AMD EPYC, Intel Xeon).", "r²SCAN relaxation, 128 runs (180 atoms): 93 to 1,139 s each on 16 vCPUs (AMD EPYC, Intel Xeon).", "HSE06 single point, 4 runs (180 atoms): 490 to 1,133 s each on 16 vCPUs (AMD EPYC, Intel Xeon)."]}